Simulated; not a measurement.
{"formula": "WMoO6", "space_group": "Amm2", "property": "large polarons", "method": {"name": "r²SCAN, by Fröhlich's model and Feynman's solution of it, from the band masses, the Born charges and the vibrations at Γ", "program": "dft", "known_error": "In our tests on six simple semiconductors and halides, the electrons' coupling lay within 20% of the value that follows from measurements in five (listed by Devreese, arXiv:cond-mat/0004497) and was half of it in CuCl (whose measured phonon we took from memory), and holes, edges of d or f bands and compounds of Pb, Bi or Po weren't tested."}, "notes": ["Spin–orbit coupling is left out. Where an edge is made of the levels of W, other than s levels, it can change that carrier's mass severalfold, and the other values change with the mass.", "Masses are in electron masses, at the polar phonons' energy from each band edge, and α is the Fröhlich coupling. The model leaves out short-range forces, which can trap a carrier whatever its α.", "Here k is in the reciprocal vectors of the cell that is given.", "The remaining notes are on the crystal's structure and ground state.", "The gap in r²SCAN is typically 20 to 30% too narrow, by our tests."], "values": {"electron_frohlich_coupling": 1.96, "electron_polaron_binding_meV": 152, "electron_polaron_mass_m_e": null, "hole_frohlich_coupling": 3.8, "hole_polaron_binding_meV": 305, "hole_polaron_mass_m_e": null, "mean_longitudinal_polar_phonon_meV": 77}, "structure": {"cell": {"a": 7.364, "b": 5.512, "c": 5.559}, "sites": [["W", "2a", 0, 0, 0], ["Mo", "2b", 0.5, 0, 0.1482], ["O", "4c", 0.2509, 0, 0.0694], ["O", "4d", 0, 0.2455, 0.7965], ["O", "4e", 0.5, 0.2444, 0.3425]], "relaxed_in": "r²SCAN", "starting_structure": "a calculated one from the Materials Project"}, "ground_state": {"method": "r²SCAN", "program": "dft", "energy_above_hull_meV_per_atom": 7, "magnetic_order": "none"}, "notes_on_the_results": {"notes": ["ε∞ is 5.11 and ε₀ is 65.6, and 1/ε∞ − 1/ε₀, as a mean over directions, is 0.165. The longitudinal polar modes that screen most lie between 31 and 123 meV. One mean stands for them only roughly.", "Electrons, at Γ: the conductivity mass is 0.56, and α uses ⟨√m⟩² = 0.76. Summed over the polar modes, α is 1.96, and with a mean phonon of 76 meV the length √(ħ/2mω) is 8.2 Å. The polaron is bound by 152 meV, and its mass is 1.2. With the band's anisotropy, the coupling adds to the polaron's mass, to first order, as α = 3.66 would in a round band. By direction and band, the masses run from about 0.26 to 11 or more, so one mass stands for them only roughly. The band is no ellipsoid, and by a rough estimate its warping could change the polaron's mass by over a fifth. So the polaron's mass counts as no value. Another valley at the zone-boundary point k = (0, 0.5, 0.5), 0.06 eV further from the gap, is left out.", "Holes, at the zone-boundary point k = (0, 0, 1): the conductivity mass is 1.8, and α uses ⟨√m⟩² = 2.8, over 2 bands. Summed over the polar modes, α is 3.80, and with a mean phonon of 76 meV the length √(ħ/2mω) is 4.3 Å. The polaron is bound by 305 meV, and its mass is 8.5. With the band's anisotropy, the coupling adds to the polaron's mass, to first order, as α = 6.68 would in a round band. The bands' mixing, which is left out, would make the polaron heavier. By direction and band, the masses run from about 0.87 to 41 or more, so one mass stands for them only roughly. The polaron's mass counts as no value, since at so strong a coupling it rises steeply with any error in α, and the carrier may trap itself. Many carriers would lie further from the edge than the band was followed, so the conductivity mass and the polaron's mass are rough.", "Each band within 0.12 eV of an edge is calculated out to 0.4 Å⁻¹ from it, and interpolated smoothly between the calculated directions. The conductivity mass is from the carriers' mean squared speed in those bands, by Boltzmann's weights. Their kT is set to two fifths of the phonons' energy, so that a parabolic band's current would be carried at that energy.", "For the coupling and the range of masses, a band is taken as a parabola in each direction, which understates α and the polaron's mass where it flattens further out. Where it doesn't reach the phonons' energy, the parabola is fitted where it comes nearest to that, and is rough. In the coupling, a split-off band counts by its Boltzmann factor at 300 K, or is left out if it's over 0.04 eV away and flat in some direction. A polaron's mass is the conductivity mass times the factor that Feynman's whole solution gives for the ellipsoid that best fits its band."]}, "run_times": {"this_property": ["r²SCAN DFPT Γ-point phonons, permittivity and Born charges with their ground state (8 atoms, 128 k-points, 128-point k-mesh for the field's response in a reduced basis): 2.1 min on 16 vCPUs (AMD EPYC).", "r²SCAN single point with band energies, 7 runs (8 atoms, 72 k-points): from 5 s (bands at 1 k-point) to 61 s (bands at 338 k-points) on 4 vCPUs, summing to 1.7 min.", "Together these used 41 vCPU-minutes."]}}